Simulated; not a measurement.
{"formula": "Sc3RhGaAl2Ge2", "space_group": "Amm2", "property": "relaxed structure and formation energy", "method": {"name": "r²SCAN", "program": "dft", "known_error": "On alloys and other crystals with few anions or none in our tests, it missed measured formation enthalpies by 0.05 eV per atom and volumes by 1.5% on average. Its competing phases and elements may have used any of our builds. Put on one zero, their energies agreed within 0.13 meV per atom in nine of ten, but about one magnetic run in fifty ended in another state."}, "notes": ["A learned potential took the relaxation's first steps, and DFT finished it. No distortion of lower symmetry was looked for, except any that an order of spins or orbitals brings, so the crystal may be unstable against one.", "The hull is built from a list of measured and predicted phases of these elements, in the same method. Most of those were relaxed by a learned potential and then loosely by DFT, which in a few left the potential's cell as it was.", "In our tests the cohesive energies of 22 transition metals missed by 0.4 eV per atom on average, and a compound carries its elements' errors in proportion.", "The states at the Fermi level are averaged over about 0.1 eV.", "A label such as Sc1 counts that element's sites, in the structure's order.", "Our list of phases has no other structure of this formula, so none was compared."], "structure": {"cell": {"a": 4.059, "b": 11.485, "c": 6.669}, "sites": [["Sc", "2a", 0, 0, 0], ["Sc", "4d", 0, 0.2066, 0.3763], ["Rh", "2a", 0, 0, 0.5891], ["Ga", "2b", 0.5, 0, 0.3445], ["Al", "4e", 0.5, 0.1175, 0.7033], ["Ge", "4e", 0.5, 0.168, 0.0831]], "relaxed_in": "r²SCAN", "before_relaxation": {"source": "a calculated one from the Open Quantum Materials Database", "space_group": "Amm2", "cell": {"a": 4.071, "b": 11.554, "c": 6.722}, "sites": [["Sc", "2a", 0, 0, 0], ["Sc", "4d", 0, 0.2063, 0.3797], ["Rh", "2a", 0, 0, 0.5908], ["Ga", "2b", 0.5, 0, 0.3459], ["Al", "4e", 0.5, 0.1184, 0.7057], ["Ge", "4e", 0.5, 0.1675, 0.0854]]}}, "values": {"formation_energy_eV_per_atom": -0.905, "energy_above_hull_meV_per_atom": 0, "cohesive_energy_eV_per_atom": 4.83, "band_gap_eV": 0.0, "states_at_fermi_level_per_eV_per_atom": 0.29, "unenhanced_sommerfeld_coefficient_mJ_per_K2_per_mol_of_atoms": 0.68, "density_g_per_cm3": 5.41, "volume_Å3_per_atom": 17.27, "magnetic_order": "none", "dimensions_of_bonding": 3, "is_polar": true, "nearest_neighbours_Å": {"Rh–Al": 2.55, "Al–Ge": 2.59, "Ga–Ge": 2.6, "Sc–Rh": 2.74}, "neighbours": {"Sc1": "1 Rh at 2.74 Å, 4 Ge at 2.85 Å, 2 Ga at 3.07 Å, 4 Al at 3.14 Å and 4 Sc (2 at 3.45 and 2 at 3.47 Å)", "Sc2": "1 Rh at 2.76 Å, 4 Ge at 2.85 Å, 4 Al (2 at 3.09 and 2 at 3.15 Å), 2 Ga at 3.13 Å and 4 Sc (1 at 3.45, 1 at 3.47 and 2 at 3.48 Å)", "Rh": "4 Al at 2.55 Å, 2 Ga at 2.60 Å and 3 Sc (1 at 2.74 and 2 at 2.76 Å)", "Ga": "2 Ge at 2.60 Å, 2 Rh at 2.60 Å, 2 Al at 2.75 Å and 6 Sc (2 at 3.07 and 4 at 3.13 Å)", "Al": "2 Rh at 2.55 Å, 2 Ge at 2.59 and 2.60 Å, 1 Al at 2.70 Å, 1 Ga at 2.75 Å and 6 Sc (2 at 3.09, 2 at 3.14 and 2 at 3.15 Å)", "Ge": "2 Al at 2.59 and 2.60 Å, 1 Ga at 2.60 Å and 6 Sc at 2.85 Å"}, "shortest_distances_of_other_pairs_Å": {"Ge–Ge": 3.83}, "lowest_mixture_of_other_formulas": [{"formula": "Sc3RhAl3Ge2", "space_group": "P-62m", "share_of_atoms": 0.667, "formation_energy_eV_per_atom": -0.928, "structure_is_from": "OQMD"}, {"formula": "Sc3RhGa3Ge2", "space_group": "P-62m", "share_of_atoms": 0.333, "formation_energy_eV_per_atom": -0.847, "structure_is_from": "OQMD"}], "energy_above_that_mixture_meV_per_atom": -4}, "notes_on_the_results": {"notes": ["The formation energy is relative to hcp Sc (ferromagnetic in r²SCAN, unlike the real metal; the moments lower that metal by about 40 meV per Sc atom), fcc Rh, α-Ga, fcc Al and diamond Ge.", "No lower state came from starting with parallel spins."]}, "run_times": {"relaxation_and_ground_state": ["The learned potential PET-MAD, first guess at the structure, which DFT may not use (9 atoms): 12 s on 4 vCPUs (AMD EPYC).", "r²SCAN single point, 5 runs (9 atoms): from 13 s (224 k-points, light settings) to 26 s (576 k-points) on 4 vCPUs (AMD EPYC), summing to 1.7 min.", "r²SCAN relaxation, 2 runs (9 atoms): 16 s (240 k-points, 5 steps) and 21 s (576 k-points, 4 steps) on 16 vCPUs (AMD EPYC).", "r²SCAN single point with band energies (9 atoms, 288 k-points, bands at 246 k-points): 15 s on 16 vCPUs (AMD EPYC).", "Together these used 22 vCPU-minutes."]}}